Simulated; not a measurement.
{"formula": "Cs4FeSbCl12", "space_group": "P4/mmm", "property": "Bader charges", "method": {"name": "r²SCAN+U+rVV10 (U = 2.5 eV on Fe), with Bader's analysis of the density", "program": "our DFT code", "known_error": "In our tests on over 100 crystals, our DFT code's and VASP's mean charges of an element differed by 0.01 e in the median, and by about 0.3 e at most, in perchlorates, where our DFT code's match a calculation with all the electrons."}, "notes": ["Sites are numbered by element in the order of the structure's list, and are given only where an element's atoms differ by 0.05 e or more.", "A Bader charge is not an oxidation state: in a salt it's usually smaller, and in an alloy it also counts how the atoms share the space.", "Our own script averages the atoms' charges, and gives any maximum of the density on a bond between two like atoms of a non-metal or metalloid to those atoms.", "The values leave out spin–orbit coupling.", "The remaining notes are on the crystal's structure and ground state.", "In our tests on five chlorides and bromides, the gap in r²SCAN with a U was up to 1.5 eV too narrow.", "r²SCAN+U+rVV10 can choose the wrong magnetic order, or give one to a crystal that really has none."], "structure": {"cell": {"a": 7.241, "c": 10.153}, "sites": [["Cs", "4i", 0, 0.5, 0.2287], ["Fe", "1a", 0, 0, 0], ["Sb", "1d", 0.5, 0.5, 0.5], ["Cl", "2g", 0, 0, 0.2389], ["Cl", "2h", 0.5, 0.5, 0.2643], ["Cl", "4j", 0.235, 0.235, 0], ["Cl", "4k", 0.2659, 0.2659, 0.5]], "relaxed_in": "r²SCAN+U+rVV10 (U = 2.5 eV on Fe)", "starting_structure": "a calculated one from the Materials Project"}, "values": {"mean_charges_e": {"Cs": 0.87, "Fe": 1.69, "Sb": 2.33, "Cl": -0.63}, "charges_of_unlike_sites_e": {"Cl1": -0.71, "Cl2": -0.54, "Cl3": -0.71, "Cl4": -0.55}, "mean_basin_volumes_Å3": {"Cs": 35.2, "Fe": 9.3, "Sb": 12.2, "Cl": 30.6}}, "ground_state": {"method": "r²SCAN+U+rVV10", "program": "our DFT code", "energy_above_hull_meV_per_atom": 0, "magnetic_order": "antiferromagnetic"}, "run_times": {"this_property": ["Our DFT code, r²SCAN+U+rVV10 single point with Bader charges (36 atoms, 36 k-points, spin-polarised): 83 s on 16 vCPUs (Intel Xeon)."]}}